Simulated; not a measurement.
{"formula": "Ca3(PO4)2", "space_group": "P2_1/c", "property": "effective masses", "method": {"name": "r²SCAN without spin–orbit coupling or phonons, as the bare bands' conductivity masses, averaged over each edge's carriers at 300 K", "program": "The DFT code and BoltzTraP2 26.3.1", "known_error": "We have no test on bands as narrow as its holes', whose masses depend strongly on the functional, and whose real carriers often hop as small polarons, while in our tests the electrons' masses of 12 semiconductors were 8% off HSE06's."}, "notes": ["A carrier's mass is the harmonic mean over directions.", "The distance to the next band is the least at one k-point, among the states within 0.1 eV of the edge.", "The remaining notes are on the crystal's structure and ground state.", "The gap in r²SCAN is typically 20 to 30% too narrow, by our tests."], "caution": "The crystal's structure or ground state is in some doubt; see the notes after the results.", "structure": {"cell": {"a": 5.448, "b": 9.388, "c": 9.573, "beta": 123.76}, "sites": [["Ca", "2a", 0, 0, 0], ["Ca", "4e", 0.0655, 0.1449, 0.6356], ["P", "4e", 0.3161, 0.6928, 0.2926], ["O", "4e", 0.1614, 0.5909, 0.1404], ["O", "4e", 0.2012, 0.6531, 0.7373], ["O", "4e", 0.2378, 0.649, 0.4188], ["O", "4e", 0.35, 0.1848, 0.1273]], "relaxed_in": "r²SCAN", "starting_structure": "a guess, made by putting other elements into another crystal's structure, and relaxing or resizing it with learned potentials"}, "values": {"electron_mass_mₑ": 0.61, "electron_masses_by_direction_mₑ": {"at 7° from the normal to the ab plane": 0.55, "at 7° from a": 0.63, "along b": 0.64}, "electron_density_of_states_mass_mₑ": 0.6, "effective_density_of_conduction_states_at_300_K_per_cm3": 1.2e+19, "conduction_bottom_at": "Γ", "distance_to_the_next_conduction_band_eV": 1.13, "hole_mass_mₑ": 10, "hole_masses_by_direction_mₑ": {"along a": 4.3, "normal to the ab plane": 29, "along b": 33}, "hole_density_of_states_mass_mₑ": 13, "effective_density_of_valence_states_at_300_K_per_cm3": 1.2e+21, "valence_top_at": "Γ", "distance_to_the_next_valence_band_eV": 0.0}, "ground_state": {"method": "r²SCAN", "program": "dft", "energy_above_hull_meV_per_atom": 56, "magnetic_order": "none"}, "notes_on_the_results": {"notes": ["The remaining notes are on the crystal's structure and ground state.", "The crystal lies 56 meV per atom above another structure of this formula, one from the Materials Project in space group R3.", "Another structure of this formula, a measured one (COD 9005865) in space group R-3m, lies 41 meV per atom below the crystal."]}, "run_times": {"this_property": ["r²SCAN single point with band energies, 5 runs (26 atoms, 24 k-points): from 13 s (bands at 48 k-points) to 30 s (bands at 320 k-points) on 16 vCPUs (AMD EPYC), summing to 1.9 min.", "r²SCAN single point with band energies (26 atoms, 24 k-points, bands at 1 k-point): 12 s on 4 vCPUs (AMD EPYC).", "BoltzTraP2, band interpolation and Boltzmann transport (26 atoms, 11 bands, 376 irreducible k-points): 6 s on 4 vCPUs (AMD EPYC).", "Together these used 31 vCPU-minutes."]}}